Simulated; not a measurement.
{"formula": "MnAlGe", "space_group": "P4/nmm", "property": "Bader charges", "method": {"name": "r²SCAN, with Bader's analysis of the density", "program": "our DFT code", "known_error": "In our tests on over 100 crystals, our DFT code's and VASP's mean charges of an element differed by 0.01 e in the median, and by about 0.3 e at most, in perchlorates, where our DFT code's match a calculation with all the electrons."}, "notes": ["A Bader charge is not an oxidation state: in a salt it's usually smaller, and in an alloy it also counts how the atoms share the space.", "Our own script averages the atoms' charges, and gives any maximum of the density on a bond between two like atoms of a non-metal or metalloid to those atoms.", "Electrons between the atoms, as in an electride, count as an atom's unless the density has a maximum there.", "The remaining notes are on the crystal's structure and ground state.", "r²SCAN can give a metal moments that are too large, or that the real one lacks, and can choose the wrong order."], "structure": {"origin_choice": 2, "cell": {"a": 3.859, "c": 5.981}, "sites": [["Mn", "2a", 0.75, 0.25, 0], ["Al", "2c", 0.25, 0.25, 0.2997], ["Ge", "2c", 0.25, 0.25, 0.7182]], "relaxed_in": "r²SCAN", "starting_structure": "a measured one from the Crystallography Open Database"}, "values": {"mean_charges_e": {"Mn": -0.03, "Al": 1.53, "Ge": -1.5}, "mean_basin_volumes_Å3": {"Mn": 12.8, "Al": 8.4, "Ge": 23.3}}, "ground_state": {"method": "r²SCAN", "program": "our DFT code", "energy_above_hull_meV_per_atom": 20, "magnetic_order": "ferromagnetic"}, "run_times": {"this_property": ["Our DFT code, r²SCAN single point with Bader charges (6 atoms, 1,296 k-points, spin-polarised): 29 s on 4 vCPUs (AMD EPYC)."]}}